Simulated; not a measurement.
{"formula": "AgBiSe2", "space_group": "R-3m", "property": "surface energy and band edges", "of": {"face": "(1 0 -1 1)", "termination": "half a plane of Ag, with Se at 0.90 Å beneath it as cut"}, "method": {"name": "r²SCAN on a slab, with HSE06 for the band edges that are marked so", "program": "dft", "known_error": "In our tests on ten faces, ionisation energies were on average 0.4 eV off in HSE06 and 0.8 in r²SCAN, and up to 1.1 and 1.7 too low (MgO), and seven faces' affinities 0.3 and 0.4 eV off on average, and up to 0.9 and 1.2; the surface energy is untested."}, "notes": ["The cut leaves half of one plane on each side, and a face that ends in a whole plane can have very different values.", "The cut breaks 10.7 Ag–Se (2.88 Å) and 7.2 Bi–Se (2.96 Å) bonds per nm², for the two new faces together.", "The slab is bare and stoichiometric. A learned potential (PET-OMat) chose its cut and starting positions, from which r²SCAN relaxed it, with its middle held. A reconstruction may have been missed.", "The remaining notes are on the crystal's structure and ground state.", "A measured crystal that otherwise matches it is reported with a distortion to a lower symmetry, which the calculated one lacks.", "r²SCAN puts Cu's and Ag's filled d levels too high, so such a compound's gap is typically 0.6 to 1.1 eV too narrow, and can close.", "With spin–orbit coupling a gap in r²SCAN is usually too narrow, so it needn't be nearer the real one than the gap without."], "caution": "Some of these results are doubtful; see the notes after them.", "structure": {"cell": {"a": 4.172, "c": 19.783}, "sites": [["Ag", "3a", 0, 0, 0], ["Bi", "3b", 0, 0, 0.5], ["Se", "6c", 0, 0, 0.2538]], "relaxed_in": "r²SCAN", "starting_structure": "a calculated one from the Materials Project", "slab": {"atoms": 48, "thickness_A": 21.3, "surface_cell": {"a": 4.17, "b": 13.41, "gamma": 90.0}}}, "values": {"surface_energy_J_per_m2": 0.39, "ionisation_energy_eV": 5.07, "electron_affinity_eV": 4.57, "ionisation_energy_hse06_eV": 5.27, "electron_affinity_hse06_eV": 4.54, "gap_at_face_eV": 0.49, "tensile_surface_stress_averaged_over_directions_N_per_m": -0.4, "outer_atoms_move_out_from_slab_middle_A": {"Ag": -1.27}}, "ground_state": {"method": "r²SCAN", "program": "dft", "energy_above_hull_meV_per_atom": 0, "magnetic_order": "none"}, "notes_on_the_results": {"notes": ["Relaxing forms new Ag–Ag bonds of 3.02 Å.", "It moves Ag atoms by up to 1.6 Å, so the values are of a face that has rearranged, and may no longer end as it was cut.", "The surface stress isn't converged with thickness: a thinner slab gives -0.8 N/m.", "The values leave out spin–orbit coupling, which takes the crystal's gap from 0.49 to 0.22 eV, and can move both band edges.", "Another cut of this face gives 0.41 J/m².", "Another cut of this face, which the learned potential puts about as low or lower, wasn't calculated to the end or failed a check.", "The remaining notes are on the crystal's structure and ground state.", "Learned potentials relaxed some other structures of this formula and put them higher, and DFT didn't calculate them, so one may still be lower."]}, "run_times": {"this_property": ["The learned potential PET-OMat, first guess at the structure, which DFT may not use (4 atoms): 9 s on 4 vCPUs (Intel Xeon).", "The learned potential PET-OMat, screening and relaxations of candidate slabs, 3 runs (at most 128 atoms): from 30 s (1 face) to 4.6 min (13 faces) on 16 vCPUs, summing to 6.0 min.", "r²SCAN relaxation in a fixed cell, 8 runs (cell with vacuum): from 16 s (20 atoms, 18 k-points, 6 steps) to 94 s (48 atoms, 12 k-points, 9 steps) on 16 vCPUs (AMD EPYC), summing to 6.5 min.", "r²SCAN single point, 9 runs: from 18 s (4 atoms, 336 k-points) to 53 s (32 atoms, 8 k-points, cell with vacuum) on 4 vCPUs (AMD EPYC), summing to 4.1 min.", "r²SCAN single point, 10 runs: from 15 s (32 atoms, 6 k-points, cell with vacuum) to 4.0 min (48 atoms, 56 k-points, cell with vacuum) on 16 vCPUs (AMD EPYC), summing to 8.8 min.", "r²SCAN single point with band energies, 4 runs (cell with vacuum): from 32 s (24 atoms, 28 k-points, bands at 26 k-points) to 86 s (48 atoms, 16 k-points, bands at 20 k-points) on 16 vCPUs (AMD EPYC), summing to 4.0 min.", "r²SCAN single point with band energies (4 atoms, 196 k-points, bands at 1 k-point): 6 s on 4 vCPUs (AMD EPYC).", "HSE06 single point with band energies (4 atoms, 196 k-points, bands at 7 k-points): 23 s on 16 vCPUs (AMD EPYC).", "HSE06 single point, 5 runs: from 22 s (4 atoms, 196 k-points) to 2.6 h (32 atoms, 8 k-points, cell with vacuum) on 16 vCPUs (AMD EPYC), summing to 4.5 h.", "Together these used 79 vCPU-hours.", "These runs were for 5 cuts of its faces together."]}}